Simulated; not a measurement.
{"formula": "Li7NbO6", "space_group": "R3", "property": "effective masses", "method": {"name": "r²SCAN without spin–orbit coupling or phonons, as the bare bands' conductivity masses, averaged over each edge's carriers at 300 K", "program": "The DFT code and BoltzTraP2 26.3.1"}, "notes": ["A carrier's mass is the harmonic mean over directions.", "The distance to the next band is the least at one k-point, among the states within 0.1 eV of the edge.", "Coordinates of k are in the reciprocal axes of the conventional cell.", "The remaining notes are on the crystal's structure and ground state.", "In a wide-gap oxide of Ti, V, Nb, Ta, Mo or W, the gap in r²SCAN is typically 0 to 15% below the measured edge of absorption, by our tests."], "caution": "Some of these results are doubtful; see the notes after them.", "values": {"electron_mass_mₑ": 4.5, "electron_masses_by_direction_mₑ": {"in the ab plane": 3.6, "along c": 10}, "electron_density_of_states_mass_mₑ": 9.3, "effective_density_of_conduction_states_at_300_K_per_cm3": 7.1e+20, "conduction_bottom_at": "zone-boundary point k = (0.5, 0, 0.5)", "distance_to_the_next_conduction_band_eV": 0.04, "hole_mass_mₑ": 2.2, "hole_masses_by_direction_mₑ": {"in the ab plane": 5.8, "along c": 1.0}, "hole_density_of_states_mass_mₑ": 2.8, "effective_density_of_valence_states_at_300_K_per_cm3": 1.2e+20, "valence_top_at": "Γ", "distance_to_the_next_valence_band_eV": 0.07}, "structure": {"cell": {"a": 5.516, "c": 14.576}, "sites": [["Li", "3a", 0, 0, 0], ["Li", "9b", 0.0065, 0.3886, 0.4619], ["Li", "9b", 0.0151, 0.7278, 0.5645], ["Nb", "3a", 0, 0, 0.3477], ["O", "9b", 0.0486, 0.6771, 0.095], ["O", "9b", 0.0549, 0.3531, 0.932]], "relaxed_in": "r²SCAN", "starting_structure": "a calculated one from the Materials Project"}, "ground_state": {"method": "r²SCAN", "program": "dft", "energy_above_hull_meV_per_atom": 39, "magnetic_order": "none"}, "notes_on_the_results": {"on_the_method": {"known_error": "We have no test on bands as narrow as its electrons', whose masses depend strongly on the functional, and whose real carriers often hop as small polarons, while in our tests the holes' masses of nine semiconductors were 13% off HSE06's."}}, "run_times": {"this_property": ["r²SCAN single point with band energies (14 atoms, 4×4×4 k-mesh, bands at 74 k-points): 12 s on 4 vCPUs (AMD EPYC).", "r²SCAN single point with band energies, 4 runs (14 atoms, 4×4×4 k-mesh): from 6 s to 12 s (both of those: bands at 320 k-points) on 16 vCPUs (AMD EPYC), summing to 39 s.", "BoltzTraP2, band interpolation and Boltzmann transport (14 atoms, 8 bands, 537 irreducible k-points): 13 s on 4 vCPUs (AMD EPYC).", "Together these used 12 vCPU-minutes."]}}